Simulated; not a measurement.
{"formula": "Bi2PdF8", "space_group": "C2/m", "property": "effective masses", "method": {"name": "r²SCAN+rVV10 without spin–orbit coupling or phonons, as the bare bands' conductivity masses, averaged over each edge's carriers at 300 K", "program": "The DFT code and BoltzTraP2 26.3.1"}, "notes": ["A carrier's mass is the harmonic mean over directions.", "The distance to the next band is the least at one k-point, among the states within 0.1 eV of the edge.", "The masses are averaged over magnetic domains.", "Spin–orbit coupling on its heavy atoms can change the masses markedly.", "The moments are held in their order, which a real crystal may have lost at 300 K. Another order, even of nearly the same energy, can halve or double a heavy mass.", "Values are capped at 50 mₑ. A heavier mass is only rough, and the interpolation's noise can make it far too light.", "The remaining notes are on the crystal's structure and ground state.", "Without a U, the gap in r²SCAN+rVV10 of a compound with moments on an open d shell can be several times too narrow.", "r²SCAN+rVV10 can choose the wrong magnetic order, or give one to a crystal that really has none."], "caution": "Some of these results are doubtful; see the notes after them.", "structure": {"cell": {"a": 13.576, "b": 3.68, "c": 5.846, "beta": 103.52}, "sites": [["Bi", "4i", 0.3288, 0, 0.3103], ["Pd", "2a", 0, 0, 0], ["F", "4i", 0.0964, 0, 0.5054], ["F", "4i", 0.1616, 0, 0.9831], ["F", "4i", 0.2907, 0, 0.6677], ["F", "4i", 0.4874, 0, 0.2095]], "relaxed_in": "r²SCAN+rVV10", "starting_structure": "a calculated one from the Alexandria database"}, "values": {"electron_mass_mₑ": 7.6, "electron_masses_by_direction_mₑ": {"along b": 2.7, "at 2° from a": "over 50", "at 2° from the normal to the ab plane": "over 50"}, "electron_density_of_states_mass_mₑ": 14, "effective_density_of_conduction_states_at_300_K_per_cm3": 1.3e+21, "distance_to_the_next_conduction_band_of_its_spin_eV": 0.02, "hole_mass_mₑ": 4.5, "hole_masses_by_direction_mₑ": {"along b": 3.0, "at 3° from a": 3.5, "at 3° from the normal to the ab plane": 28}, "hole_density_of_states_mass_mₑ": 5.2, "effective_density_of_valence_states_at_300_K_per_cm3": 3e+20, "distance_to_the_next_valence_band_of_its_spin_eV": 0.07}, "ground_state": {"method": "r²SCAN+rVV10", "program": "dft", "energy_above_hull_meV_per_atom": 61, "magnetic_order": "antiferromagnetic"}, "notes_on_the_results": {"notes": ["Electrons: 2.66 mₑ along b, 64 at 2° from a and 670 at 2° from the normal to the ab plane, with a harmonic mean of 7.64. Their density-of-states mass, with all bands and valleys, is 13.8 mₑ. At the edge's own wavevector, the next band of its spin lies 0.12 eV higher. Among the states within 0.1 eV of the edge, that vertical distance falls to about 0.02 eV.", "The gap of these bands, 2.04 eV, is well under HSE06's, 3.74, so their edges may be other states than the real ones, or have other shapes.", "The magnetic cell is twice as large as the crystal's primitive cell. That folds the bands, so the next band can be the same one, brought from another wavevector."], "on_the_method": {"known_error": "We have no test on magnets or on bands as narrow as its electrons' and holes', whose masses depend strongly on the functional, and whose real carriers often hop as small polarons."}}, "run_times": {"this_property": ["r²SCAN+rVV10 single point with band energies, 4 runs (22 atoms, 150 k-points, spin-polarised): from 38 s (bands at 106 k-points) to 71 s (bands at 320 k-points) on 16 vCPUs (AMD EPYC), summing to 3.6 min.", "BoltzTraP2, band interpolation and Boltzmann transport (22 atoms, 14 bands, 362 irreducible k-points): 5 s on 4 vCPUs (AMD EPYC).", "Together these used 58 vCPU-minutes."]}}